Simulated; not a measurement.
{"conductor": "TaN (rock salt)", "space_group": "Fm-3m (225)", "shape": "a free-standing (110) film", "atoms_in_the_bare_cut's_repeat": "Ta7N7", "nominal_thickness_nm_at_r²SCAN's_lattice": 1.09, "series": ["The (110) films of TaN (rock salt)", "Conductors' bare films of about 1.15 nm in thickness"], "about": "The ballistic conductance counts the channels that are open along the current, with the atoms at rest. It's the most that this perfect periodic structure could pass, with ideal contacts, and isn't a resistivity: a real line conducts far less once it's longer than a mean free path, and roughness can scatter its surface's states most.", "method": "Plane-wave PAW DFT in VASP, in r²SCAN, PBEsol and RPBE, at 450 eV, with the datasets N and Ta_pv, about 15 Å of vacuum and no dipole correction. The structure is r²SCAN's, and in PBEsol and RPBE it's scaled evenly to that method's own bulk volume, without being relaxed again. The self-consistent run, which gives the work function, has a Gaussian smearing of 0.06 eV, and k-points that span 60 Å or more. In its fixed potential we took the bands and their slopes at 330 k-points in r²SCAN. Our own script then continued each level linearly across its cell of that mesh, found the chemical potential at 300 K, and averaged the number of open channels over the electrons' energies. The bulk's values are calculated likewise, along the same direction. The nominal thickness is that of a layer that holds the conductor's atoms at the bulk's mean volume for an atom. The excess energy is at 0 K, over as much of the bulk crystal as its atoms make. 1 fΩ m² is 10⁻¹⁵ Ω m², and one quantum is 77.5 µS.", "structure_found_by": "It's a flat cut through the crystal. It keeps r²SCAN's bulk lattice along its plane, in the shortest repeat. PBEsol relaxed all its atoms, both as cut and from a shaken start with no symmetry. The shaken one ended 0.310 eV lower, and r²SCAN then relaxed that. Longer repeats and other packings weren't searched, so it needn't be the lowest form, and a real film might reconstruct or break up. r²SCAN's relaxation has 0.1 eV of smearing, and k-points that span 40 Å or more. With those it also tried a start with parallel moments and one with mixed signs. The cell is 0.087 eV lower with moments, so it was relaxed again with them, and the other methods start from those. Each method's final run also started from larger moments, whose state is taken, with no further relaxation, if it's over 3 meV lower. Another magnetic order may be lower still.", "tests": "Our sums gave free electrons' exact conductance within 1% in one, two and three dimensions, but they can miscount at a node or a small gap, usually upwards, unless the mesh there is very fine. Several metals' bulk conductances are within about 1% of those that a second code, our DFT code, gave by another method, and CoSi's and CuAl2's within 3%. A finer mesh moved most tested bulks' by at most about 1%. In seven films, of Cu, Ru, Mo, NiAl, MoP, CoSi and NbAs, a cutoff of 600 eV, 5 Å more vacuum, denser k-points or a finer mesh for the bands moved r²SCAN's conductance by at most 1.1%, its excess energy by 0.4% and its work function by 0.03 eV (0.7%). ", "lab_check": "The conductance hasn't been checked against measurements. The work functions missed our check, on 24 clean faces of ten elements, in films of 1.5 nm or more, against Derry, Kern and Worth's recommended values (as arXiv:1902.07811 quotes them). On average r²SCAN's were 0.28 eV (5.9%) off, PBEsol's 0.20 eV (4.2%) and RPBE's 0.41 eV (8.7%), mostly too low, where our mark was 5%. Their changes between faces were 38 to 43% off, against a mark of 35%, though about 89% had the right sign.", "doubts": ["Some of these results are doubtful; see the notes after them."], "results": {"r²SCAN": {"ballistic_conductance_along": {"[1-10]": {"in_quanta_of_2e2_over_h_per_nm_of_width": 8.61, "per_area_of_the_cross_section_per_fOhm_m2": 0.613, "the_bulk's_per_fOhm_m2": 1.65, "over_the_bulk's": 0.372, "quanta_with_the_chemical_potential_shifted_by_eV": {"-0.2": 8.88, "-0.1": 8.78, "+0.1": 8.11, "+0.2": 7.6}, "percent_in_the_up_spin": 50, "conductivity_over_the_bulk's_if_all_states_had_one_lifetime": 0.181}, "[001]": {"in_quanta_of_2e2_over_h_per_nm_of_width": 10.8, "per_area_of_the_cross_section_per_fOhm_m2": 0.768, "the_bulk's_per_fOhm_m2": 1.49, "over_the_bulk's": 0.517, "quanta_with_the_chemical_potential_shifted_by_eV": {"-0.2": 12.1, "-0.1": 11.6, "+0.1": 10.2, "+0.2": 9.27}, "percent_in_the_up_spin": 49, "conductivity_over_the_bulk's_if_all_states_had_one_lifetime": 0.271}}, "density_of_states_at_the_chemical_potential_per_eV_and_atom_of_the_conductor": 0.354, "the_bulk's_density_of_states": 0.388, "work_function_eV": 4.24, "excess_energy_eV_per_atom": 0.209, "excess_energy_per_nominal_surface_J_m2": 1.71, "moments_in_the_atoms'_spheres_muB": {"least": -0.01, "most": 0.32, "sum": 0.73}}, "PBEsol": {"lengths_scaled_by": 0.9947, "ballistic_conductance_along": {"[1-10]": {"in_quanta_of_2e2_over_h_per_nm_of_width": 10.2, "per_area_of_the_cross_section_per_fOhm_m2": 0.727, "the_bulk's_per_fOhm_m2": 1.67, "over_the_bulk's": 0.436, "quanta_with_the_chemical_potential_shifted_by_eV": {"-0.2": 9.6, "-0.1": 10.4, "+0.1": 9.16, "+0.2": 9.14}, "percent_in_the_up_spin": 57, "conductivity_over_the_bulk's_if_all_states_had_one_lifetime": 0.179}, "[001]": {"in_quanta_of_2e2_over_h_per_nm_of_width": 11.1, "per_area_of_the_cross_section_per_fOhm_m2": 0.797, "the_bulk's_per_fOhm_m2": 1.5, "over_the_bulk's": 0.532, "quanta_with_the_chemical_potential_shifted_by_eV": {"-0.2": 12.1, "-0.1": 11.9, "+0.1": 9.94, "+0.2": 9.37}, "percent_in_the_up_spin": 49, "conductivity_over_the_bulk's_if_all_states_had_one_lifetime": 0.24}}, "density_of_states_at_the_chemical_potential_per_eV_and_atom_of_the_conductor": 0.488, "the_bulk's_density_of_states": 0.391, "work_function_eV": 4.17, "excess_energy_eV_per_atom": 0.273, "excess_energy_per_nominal_surface_J_m2": 2.26, "moments_in_the_atoms'_spheres_muB": {"least": 0.0, "most": 0.2, "sum": 0.46}}, "RPBE": {"lengths_scaled_by": 1.0086, "ballistic_conductance_along": {"[1-10]": {"in_quanta_of_2e2_over_h_per_nm_of_width": 9.35, "per_area_of_the_cross_section_per_fOhm_m2": 0.66, "the_bulk's_per_fOhm_m2": 1.62, "over_the_bulk's": 0.408, "quanta_with_the_chemical_potential_shifted_by_eV": {"-0.2": 9.3, "-0.1": 10.0, "+0.1": 8.45, "+0.2": 8.1}, "percent_in_the_up_spin": 53, "conductivity_over_the_bulk's_if_all_states_had_one_lifetime": 0.182}, "[001]": {"in_quanta_of_2e2_over_h_per_nm_of_width": 11.0, "per_area_of_the_cross_section_per_fOhm_m2": 0.775, "the_bulk's_per_fOhm_m2": 1.45, "over_the_bulk's": 0.533, "quanta_with_the_chemical_potential_shifted_by_eV": {"-0.2": 12.0, "-0.1": 11.9, "+0.1": 9.9, "+0.2": 9.27}, "percent_in_the_up_spin": 49, "conductivity_over_the_bulk's_if_all_states_had_one_lifetime": 0.258}}, "density_of_states_at_the_chemical_potential_per_eV_and_atom_of_the_conductor": 0.442, "the_bulk's_density_of_states": 0.413, "work_function_eV": 4.05, "excess_energy_eV_per_atom": 0.189, "excess_energy_per_nominal_surface_J_m2": 1.53, "moments_in_the_atoms'_spheres_muB": {"least": 0.0, "most": 0.27, "sum": 0.62}}, "PBEsol+SOC": {"no_result": "It's magnetic in PBEsol, and we added spin–orbit coupling only where there are no moments."}}, "agreement_on_the_conductance_per_area": {"[1-10]": {"range_across_methods_as_percent_of_their_mean": 17, "it_is": "below the bulk's in every method"}, "[001]": {"range_across_methods_as_percent_of_their_mean": 4, "it_is": "below the bulk's in every method"}}, "inside_the_film": {"about": "In r²SCAN. The shares of the conductance along [1-10] weigh each state by its projections on the atoms' spheres, which favour d orbitals.", "layers": 7, "spacings_of_the_top_layers_in_the_bulk_and_here_A": [[1.556, 1.409], [1.556, 1.583], [1.556, 1.542]], "percent_of_the_conductance_by_layer_from_the_top": [["TaN", 17.7], ["TaN", 12.4], ["TaN", 12.2], ["TaN", 15.3], ["TaN", 12.2], ["TaN", 12.4], ["TaN", 17.7]]}, "structure_in_r²SCAN": {"repeat_A": [[3.111, 0.0, 0.0], [0.0, 4.3996, 0.0]], "currents'_directions": {"[1-10]": [1.0, 0.0, 0.0], "[001]": [0.0, 1.0, 0.0]}, "atoms_A": [["N", 0.049, 2.138, 7.531], ["Ta", 0.029, -0.096, 7.671], ["N", 1.491, 0.161, 9.102], ["Ta", 1.623, 2.325, 8.916], ["N", 0.068, 2.06, 10.586], ["Ta", -0.141, -0.131, 10.599], ["N", 1.436, 0.153, 12.134], ["Ta", 1.648, 2.335, 12.135], ["N", 0.068, 2.059, 13.683], ["Ta", -0.141, -0.132, 13.669], ["N", 1.492, 0.16, 15.166], ["Ta", 1.624, 2.324, 15.352], ["N", 0.05, 2.136, 16.737], ["Ta", 0.029, -0.097, 16.598]], "their_moments_muB": [0.0, 0.33, 0.02, 0.0, 0.01, 0.01, 0.0, 0.02, 0.01, 0.01, 0.02, 0.0, 0.0, 0.33]}, "notes_on_the_results": {"doubts": ["In this crystal's thicker (110) films even the interior relaxes away from rock salt, by about 0.2 Å, to below the ideal crystal that is our reference. So the excess energy for each area keeps falling with thickness (in r²SCAN from 2.11 J/m² at 0.47 nm to 1.21 at 1.87 nm), and isn't a surface energy. Nor is the conductance over the bulk's only an effect of size.", "It has moments in r²SCAN, unlike the bulk in these runs. r²SCAN tends to overestimate a metal's moments, so they may be too large or spurious."]}, "run_times": ["r²SCAN relaxation of a bulk crystal, in VASP, 2 runs (2 atoms): 19 to 34 s each on 16 vCPUs (AMD EPYC, Intel Xeon).", "r²SCAN bands of a bulk crystal, in VASP (2 atoms): 285 s on 16 vCPUs (Intel Xeon).", "PBEsol relaxation of a bulk crystal, in VASP, 2 runs (2 atoms): 20 to 42 s each on 16 vCPUs (AMD EPYC, Intel Xeon).", "PBEsol bands of a bulk crystal, in VASP (2 atoms): 101 s on 16 vCPUs (Intel Xeon).", "RPBE relaxation of a bulk crystal, in VASP, 2 runs (2 atoms): 15 to 23 s each on 16 vCPUs (AMD EPYC).", "RPBE bands of a bulk crystal, in VASP (2 atoms): 81 s on 16 vCPUs (AMD EPYC).", "PBEsol bands with spin–orbit coupling of a bulk crystal, in VASP (2 atoms): 402 s on 16 vCPUs (Intel Xeon).", "PBEsol relaxation of a film, in VASP, 2 runs (14 atoms): 287 to 1,484 s each on 16 vCPUs (AMD EPYC).", "r²SCAN relaxation of a film, in VASP, 2 runs (14 atoms): 2,958 to 3,306 s each on 16 vCPUs (AMD EPYC, Intel Xeon).", "r²SCAN single point of a film, in VASP, 3 runs (14 atoms): 1,151 to 2,694 s each on 16 vCPUs (AMD EPYC, Intel Xeon).", "r²SCAN relaxation of a film, in VASP, which ended unfinished (14 atoms): 4,041 s on 16 vCPUs (AMD EPYC).", "r²SCAN bands of a film, in VASP (14 atoms): 7,703 s on 16 vCPUs (AMD EPYC).", "r²SCAN single point of a bulk crystal, in VASP (2 atoms): 103 s on 16 vCPUs (AMD EPYC).", "PBEsol bands of a film, in VASP (14 atoms): 2,197 s on 16 vCPUs (Intel Xeon).", "PBEsol single point of a film, in VASP (14 atoms): 1,051 s on 16 vCPUs (AMD EPYC).", "PBEsol single point of a bulk crystal, in VASP (2 atoms): 28 s on 16 vCPUs (AMD EPYC).", "RPBE bands of a film, in VASP (14 atoms): 3,024 s on 16 vCPUs (Intel Xeon).", "RPBE single point of a film, in VASP (14 atoms): 981 s on 16 vCPUs (AMD EPYC).", "RPBE single point of a bulk crystal, in VASP (2 atoms): 48 s on 16 vCPUs (AMD EPYC)."]}